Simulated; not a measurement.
{"material": "amorphous In₈₇Sn₁₃ oxide", "family": "amorphous oxide semiconductors", "design": {"base": "In", "second": "Sn", "second_percent": 13, "third": null, "third_percent": 0, "fourth": null, "fourth_percent": 0}, "nominal_atomic_percent": {"In": 33.92, "O": 61.01, "Sn": 5.07}, "method": "The learned potential PET-MAD-S 1.6 cooled 6 melts of about 100 atoms (starting temperature 3200 to 3500 K) at 70 to 660 K/ps, with its pressure corrected to DFT's, to 45% of their starting temperature, and then to 300 K in a few ps. r²SCAN+rVV10 then relaxed each glass's atoms and volume at 0 K. Springs kept the hot anions from pairing. So fast a quench leaves more disorder than a real glass has, and the composition may really crystallise or unmix. VASP then calculated the cells in r²SCAN+rVV10 at one k-point, without spin. A cell counts as relaxed if no force is over 0.15 eV/Å. A learned potential proposes how the ions follow a strain or a field, and directions in which it slides are pinned. That can leave one cell's modulus a fifth too high. The moduli are Voigt's averages, an upper bound. Neighbours are counted within 1.32 times the cation's usual distance to its three nearest anions, and their means are over the cations. The mean bond length averages each kind of bond's median. The formation energy is from the elements' crystals and molecules, whose runs had their own cutoff and k-meshes, with no correction. The electrons' responses are plain r²SCAN's. ε∞ is from our DFT code, by perturbation theory on a 3×3×3 mesh, with the cells as VASP had relaxed them. The ions' part of κ is VASP's, with Born charges from a finite field at one k-point. The spectrum is VASP's, of independent electrons on a 3×3×3 mesh, with the empty bands raised by HSE06's shift. Tauc's line is fitted where α is 30,000 to 200,000 per cm, and no gap is given where it ends well below the cells' lowest transitions. The index is at 633 nm, from our DFT code's ε∞, with that spectrum's dispersion.", "check_against_measurements": {"summary": "Against measurements on dense films and bulk glasses of oxides and oxynitrides, this method's mean error, and its root-mean-square error in a change, were: density 1% low and 5% (45 cases); Young's modulus 18% low and 21% (29 cases); index 1% high and 3% (34 cases); dielectric constant κ 3% low and 37% (76 cases); Tauc gap 13% low and 23% (31 cases, and 1 with no value). Over amorphous materials of all sorts, they were 1% high and 2% for 50 bond lengths, and 1% high and 13% for 53 coordination numbers. No formation energy or thermal conductivity was compared. Those cases had ε∞ from VASP's finite field at one k-point, so the index and κ with our DFT code's ε∞ haven't been compared with measurements.", "properties": {"density": {"bar": "met", "least_change_taken_as_resolved": "12%"}, "Young's modulus": {"bar": "missed, with an error in a change of 21% (23% among films), against a bar of 11% and 64% for predicting no change", "least_change_taken_as_resolved": "26%"}, "refractive index": {"bar": "missed, with an error in a change of 4.1% among films, against a bar of 3.5% and 19% for predicting no change", "least_change_taken_as_resolved": "7%"}, "dielectric constant κ": {"bar": "missed, with an error in a change of 37% (45% among films), against a bar of 15% and 90% for predicting no change", "least_change_taken_as_resolved": "57%"}, "mean bond length": {"bar": "missed, with an error in a change of 2.7% among films, against a bar of 2% and 22% for predicting no change", "least_change_taken_as_resolved": "4%"}, "mean coordination number": {"bar": "missed, with an error in a change of 13% (15% among films), against a bar of 10% and 69% for predicting no change", "least_change_taken_as_resolved": "17%"}}}, "density_g_per_cm3": {"mean": 6.825, "standard_error": 0.017, "cells": 6}, "youngs_modulus_gpa": {"mean": 110.724, "standard_error": 4.055, "cells": 6}, "refractive_index": {"mean": 2.211, "standard_error": 0.007, "cells": 4}, "static_dielectric_constant": {"mean": 16.763, "standard_error": 0.659, "cells": 4}, "mean_coordination": {"mean": 5.705, "standard_error": 0.025, "cells": 6}, "mean_bond_length_angstrom": {"mean": 2.155, "standard_error": 0.002, "cells": 6}, "formation_energy_ev_per_atom": {"mean": -1.777, "standard_error": 0.005, "cells": 6}, "reuss_lower_bound_on_youngs_modulus_gpa": 101.074, "neighbours": {"In": {"O": {"number": 5.676, "median_distance_angstrom": 2.167}}, "O": {"In": {"number": 3.164, "median_distance_angstrom": 2.167}, "Sn": {"number": 0.484, "median_distance_angstrom": 2.07}}, "Sn": {"O": {"number": 5.9, "median_distance_angstrom": 2.07}}}, "notes_on_the_results": {"remarks": ["4 of the 6 melts showed Bragg peaks at first, and ended amorphous only when cooled again, faster.", "HSE06's highest filled and lowest empty levels at Γ, which may be a defect's, lie 1.91, 2.07, 1.79, 1.97 eV apart in the cells. It puts the six levels on each side of the gap 1.06 eV further apart, on average, than r²SCAN does.", "No Tauc gap is given, since the fitted line ends below the cells' lowest transitions.", "The cells' own indices are 2.197, 2.208, 2.206, 2.231, and those cells' mean density is 6.803 g/cm³.", "These cells' mean spectrum absorbs at the index's wavelength (α is about 1,000 cm⁻¹), so that figure is the real part."]}, "run_times": ["r²SCAN response to a field in our DFT code, 4 runs (100 atoms): 28 to 30 s each on one H100."]}